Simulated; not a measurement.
{"formula": "NiCN2", "space_group": "P6_3/mmc", "property": "electronic permittivity and Born charges", "method": {"name": "HSE06 perturbation theory, with the ions held, on the structure from r²SCAN, in its magnetic order", "program": "dft", "known_error": "In our tests of HSE06 on 15 magnetic insulators, beside four in which it gave no value or didn't finish, the electronic permittivity was typically 6% from the measured one, and no crystal's mean error was much over 10%, except in two compounds of Eu, whose values were 20 and 51% too high."}, "notes": ["The indices and the reflectance, at normal incidence, hold well below the gap and above the vibrations, and the polarisability is by Clausius and Mossotti's relation. A single permittivity is a mean over directions, and the single index and the reflectance follow from the mean electronic permittivity. The principal indices are listed lowest first, and the birefringence is their spread.", "Tensors have x along a and y in the plane of a and b, and a Born tensor is that of the atom at its site's listed position, with a row for each direction of the field.", "The structure's stability wasn't tested in HSE06.", "The remaining notes are on the crystal's structure and ground state.", "A non-collinear magnetic order, of which none was calculated, may be lower.", "r²SCAN can choose the wrong magnetic order, or give one to a crystal that really has none."], "caution": "The crystal's structure or ground state is in some doubt; see the notes after the results.", "structure": {"cell": {"a": 3.13, "c": 9.236}, "sites": [["Ni", "2a", 0, 0, 0], ["C", "2c", "1/3", "2/3", 0.25], ["N", "4f", "1/3", "2/3", 0.1172]], "relaxed_in": "r²SCAN", "starting_structure": "a measured one from the Crystallography Open Database"}, "values": {"electronic_permittivity": 5.47, "refractive_index": 2.34, "principal_refractive_indices": [1.929, 1.929, 2.997], "birefringence": 1.068, "reflectance_below_the_gap": 0.161, "electronic_polarisability_Å3_per_formula_unit": 5.6, "electronic_permittivity_tensor": [[3.72, 0, 0], [0, 3.72, 0], [0, 0, 8.98]], "born_charges_e": [{"site": "Ni", "mean": 2.42, "tensor": [[1.97, 0, 0], [0, 1.97, 0], [0, 0, 3.32]]}, {"site": "C", "mean": 1.99, "tensor": [[-0.02, 0, 0], [0, -0.02, 0], [0, 0, 6.01]]}, {"site": "N", "mean": -2.2, "tensor": [[-0.97, 0, 0], [0, -0.97, 0], [0, 0, -4.67]]}]}, "ground_state": {"method": "r²SCAN", "program": "dft", "energy_above_hull_meV_per_atom": 48, "magnetic_order": "antiferromagnetic"}, "notes_on_the_results": {"notes": ["The remaining notes are on the crystal's structure and ground state.", "Without a U, the gap in r²SCAN of a compound with moments on an open d shell can be several times too narrow."]}, "run_times": {"this_property": ["HSE06 single point (8 atoms, 72 k-points, spin-polarised): 10 s on 16 vCPUs (AMD EPYC).", "HSE06 DFPT permittivity and Born charges with their ground state (8 atoms, 72 k-points, further k-points of its own for the field's response, spin-polarised): 64 s on 16 vCPUs (AMD EPYC).", "Together these used 20 vCPU-minutes."]}}